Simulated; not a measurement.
{"formula": "Cu3SbSe3", "space_group": "Pnma", "property": "vacancy", "of": {"defect": "Cu vacancy", "site": ["Cu", "4c", 0.209, 0.25, 0.0532], "charge": 0}, "method": {"name": "r²SCAN supercell, relaxed in a fixed cell", "program": "dft", "known_error": "In 25 pure metals the vacancy's energy was 0.3 eV from the measured one on average and up to 1.1 eV off, and five vacancies other than O's in compounds with a gap were 0.2 to 1.1 eV too low; no alloy or metallic compound was checked, and of magnetic compounds only two oxides, whose O vacancies were 0.3 and 0.9 eV too high."}, "notes": ["It is in a supercell of 84 atoms that repeats every 10.5 Å.", "This functional tends to spread holes that may really be localised, with a distortion and a deep level, and no starting structure was made to localise a single one.", "Only the neutral defect was calculated, though in a crystal with a gap a charged one may cost less.", "An element's sites are numbered in the order in which the structure lists them.", "The values leave out spin–orbit coupling.", "The remaining notes are on the crystal's structure and ground state.", "r²SCAN puts Cu's and Ag's filled d levels too high, so such a compound's gap is typically 0.6 to 1.1 eV too narrow, and can close."], "caution": "Some of these results are doubtful; see the notes after them.", "values": {"formation_energy_with_its_atom_put_in_its_element_eV": -0.29, "the_same_with_no_atom_moved_eV": -0.14, "element_as": "fcc Cu (space group Fm-3m)", "change_of_net_moment_muB": null}, "structure": {"cell": {"a": 8.017, "b": 10.604, "c": 6.829}, "sites": [["Cu", "4c", 0.209, 0.25, 0.0532], ["Cu", "8d", 0.1034, 0.0508, 0.2269], ["Sb", "4c", 0.2472, 0.25, 0.6165], ["Se", "4c", 0.0089, 0.25, 0.3555], ["Se", "8d", 0.1576, 0.0598, 0.8449]], "relaxed_in": "r²SCAN", "starting_structure": "a measured one from the Crystallography Open Database"}, "ground_state": {"method": "r²SCAN", "program": "dft", "energy_above_hull_meV_per_atom": 31, "magnetic_order": "none"}, "notes_on_the_results": {"notes": ["Of the sites that DFT relaxed, the cheapest is Cu1. Since its energy is below zero, the perfect crystal would give up some Cu to the element.", "Relaxing moves the nearest atoms: 4 Se by 0.01 Å outwards on average; 2 Cu by 0.11 Å inwards.", "It has no moment in this cell, where both spins share an odd number of electrons equally, though a lone vacancy would have at least one unpaired. The crystal's gap in r²SCAN is 0.73 eV, and the vacancy leaves 1.0 holes in the valence band or near it. Electrons or holes crowd the band of so small a cell, and an estimate of that, 0.19 eV, has been taken off the energy. Even so, the vacancy's energy can lie 0.5 eV from a lone one's.", "A learned potential (PET-OMat) gave DFT its first guesses, and found no other low minimum by pushing the atoms around this vacancy. Also relaxed: Cu2, 0.29 eV higher (its largest move is Cu's 0.23 Å)."]}, "run_times": {"this_property": ["The learned potential PET-OMat, relaxations of a supercell with a vacancy (83 atoms, 2 defect positions): 83 s on 16 vCPUs (AMD EPYC).", "r²SCAN relaxation in a fixed cell, 4 runs (8 k-points): from 76 s (83 atoms, 5 steps) to 3.7 min (83 atoms, 10 steps) on 16 vCPUs (AMD EPYC), summing to 8.6 min.", "r²SCAN single point, 10 runs: from 19 s (28 atoms, 72 k-points) to 2.3 min (83 atoms, 8 k-points, spin-polarised) on 16 vCPUs (AMD EPYC), summing to 14 min.", "r²SCAN single point (28 atoms, 24 k-points): 39 s on 4 vCPUs (AMD EPYC).", "Together these used 6.6 vCPU-hours.", "Its runs, timed or not, include those on the perfect crystal, but not any shared ones behind its element's energy."]}}